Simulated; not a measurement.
{"formula": "Ca2MgAl2Si3O12", "space_group": "P-1", "property": "band gap under pressure", "method": {"name": "r²SCAN, from cells of slightly less and more volume with the shape and atoms relaxed, at 0 K", "program": "dft", "known_error": "In our tests of r²SCAN on nine mostly stiff crystals without moments, the gap's dE/d ln V was on average 1.0 eV from the measured one and its dE/dP 7 meV per GPa, though a soft crystal's error per GPa can be many times that."}, "notes": ["The remaining notes are on the crystal's structure and ground state.", "The gap in r²SCAN is typically 20 to 30% too narrow, by our tests."], "caution": "The crystal's structure or ground state is in some doubt; see the notes after the results.", "structure": {"cell": {"a": 6.505, "b": 6.546, "c": 10.558, "alpha": 78.29, "beta": 77.72, "gamma": 84.21}, "sites": [["Ca", "2i", 0.1887, 0.3094, 0.3766], ["Ca", "2i", 0.1953, 0.2963, 0.8707], ["Mg", "2i", 0.4049, 0.0947, 0.1257], ["Al", "2i", 0.314, 0.6105, 0.6079], ["Al", "2i", 0.4115, 0.0844, 0.6212], ["Si", "2i", 0.1147, 0.8113, 0.3624], ["Si", "2i", 0.1221, 0.7996, 0.8608], ["Si", "2i", 0.3076, 0.6238, 0.1139], ["O", "2i", 0.1096, 0.1059, 0.0896], ["O", "2i", 0.1233, 0.096, 0.5943], ["O", "2i", 0.1234, 0.6821, 0.2411], ["O", "2i", 0.1269, 0.6518, 0.7529], ["O", "2i", 0.1574, 0.6303, 0.4877], ["O", "2i", 0.1737, 0.6324, 0.9956], ["O", "2i", 0.2997, 0.9739, 0.3239], ["O", "2i", 0.3054, 0.9663, 0.806], ["O", "2i", 0.3885, 0.3903, 0.1647], ["O", "2i", 0.395, 0.3516, 0.6534], ["O", "2i", 0.4769, 0.7989, 0.0698], ["O", "2i", 0.4806, 0.8192, 0.5636]], "relaxed_in": "r²SCAN", "starting_structure": "a calculated one from the Materials Project"}, "values": {"gap_slope_with_pressure_meV_per_GPa": 54.4, "gap_slope_with_log_volume_eV": -7.0, "least_direct_gap_slope_with_log_volume_eV": -7.23, "hydrostatic_bulk_modulus_GPa": 129}, "ground_state": {"method": "r²SCAN", "program": "dft", "energy_above_hull_meV_per_atom": 6, "band_gap_eV": 5.86, "magnetic_order": "none"}, "notes_on_the_results": {"notes": ["With 2% less and more volume (steps of 0.02 in ln V), and the shape and atoms relaxed, the pressure changes by +2.73 and −2.42 GPa, which is a bulk modulus of 129 GPa. Each 1% of volume changes a by 0.39%, b by 0.34% and c by 0.36%, and the angles too.", "The r²SCAN gap changes by +142 meV when squeezed and by −138 meV when stretched, so dE/d ln V is −7.00 eV and dE/dP is 54.4 meV per GPa.", "The least direct gap changes by +146 meV when squeezed and by −143 meV when stretched, so its dE/d ln V is −7.23 eV and its dE/dP is 56.2 meV per GPa.", "The remaining notes are on the crystal's structure and ground state.", "Learned potentials relaxed some other structures of this formula and put them higher, and DFT didn't calculate them, so one may still be lower."]}, "run_times": {"this_property": ["r²SCAN relaxation in a fixed cell, 9 runs (40 atoms, 90 k-points): from 25 s (1 step) to 60 s (5 steps) on 16 vCPUs (AMD EPYC), summing to 7.1 min.", "r²SCAN single point with band energies, 3 runs (40 atoms, 24 k-points, bands at 63 k-points): 23 to 24 s each on 16 vCPUs (AMD EPYC), summing to 71 s.", "Together these used 2.2 vCPU-hours."]}}